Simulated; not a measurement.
{"formula": "La2PtCu3Al4", "space_group": "P-4m2", "property": "optical response and colour of a metal", "method": {"name": "r²SCAN", "program": "dft", "known_error": "In our tests on 21 metals, its reflectance near 633 nm missed the measured one by 4 percentage points in the median, but by 19 to 28 in copper, TiN and AuAl₂, and in an earlier test by 38 in VN."}, "notes": ["The spectrum is that of independent particles, without local fields or spin–orbit coupling. The free electrons' damping isn't calculated, but taken as 0.1 eV. The transitions between bands are smeared by 0.1 eV, and their lifetimes, which would smooth peaks and dips, are left out.", "A reflectance is a flat surface's at normal incidence, and the colour is that of its mirror reflection in daylight. They and ε are means over polarisations. The film is free-standing and has that mean ε, and the sunlight is AM1.5G. The sphere is far smaller than the wavelength, and a value for a range is a mean over photon energy.", "r²SCAN puts the filled d bands of Cu too high, so any transitions from them begin too low, in a true metal by some tenths of an eV. r²SCAN misplaces the f levels of La, so the transitions from or to them are unreliable.", "The lowest plasmon is taken as the first energy at which ε₁ rises through zero with an ε₂ under 2, or under 5 if that zero is sharp. The strongest peak of energy loss can lie far higher. Over 8 eV ε₁ often grazes zero, so the plasmon can be many eV wide, and another zero could have counted. Its energy hasn't been tested against measurement."], "values": {"unscreened_plasma_energy_of_free_electrons_eV": 4.28, "least_unscreened_plasma_energy_over_polarisations_eV": 3.32, "polarisation_of_plasmon_and_onset": "across c", "lowest_plasmon_eV": 13.17, "interband_onset_eV": null, "reflectance_percent": {"450 nm": 52, "550 nm": 52, "633 nm": 55, "650 nm": 57}, "permittivity_at_633_nm": {"ε1": -4.4, "ε2": 13}, "interband_ε2": {"0.5 eV": 85, "0.75 eV": 46, "1 eV": 29, "1.25 eV": 23, "1.5 eV": 19, "2 eV": 13, "3 eV": 7.6, "5 eV": 8.6}, "plasmonic_quality_−ε1/ε2_at_633_nm": 0.34, "colour_CIELAB": {"L*": 78, "a*": 1, "b*": 1, "C*": 2}, "sunlight_absorbed_by_an_opaque_piece_percent": 37, "daylight_through_a_10_nm_film_percent": 32, "width_of_hyperbolic_range_eV": 0.0, "absorption_of_a_small_sphere_in_water_um2_per_um3": {"400 to 700 nm": 24, "700 to 1350 nm": 5.7}, "mean_interband_ε2_from_800_to_2500_nm": 35}, "structure": {"cell": {"a": 4.285, "c": 10.285}, "sites": [["La", "2g", 0, 0.5, 0.2497], ["Pt", "1a", 0, 0, 0], ["Cu", "1b", 0.5, 0.5, 0], ["Cu", "2g", 0, 0.5, 0.6293], ["Al", "1c", 0.5, 0.5, 0.5], ["Al", "1d", 0, 0, 0.5], ["Al", "2g", 0, 0.5, 0.8746]], "relaxed_in": "r²SCAN", "starting_structure": "a calculated one from the Alexandria database"}, "ground_state": {"method": "r²SCAN", "program": "dft", "energy_above_hull_meV_per_atom": 57, "magnetic_order": "none"}, "notes_on_the_results": {"notes": ["The free electrons' plasma energy is 4.28 eV (4.7 across c and 3.3 along c). The plasmon is given for light polarised across c, where the crystal conducts best. That polarisation's ε₁ first rises through zero at 3.45 eV, but with an ε₂ of 6.2 that is too damped to count as a plasmon. The lowest zero that is sharp, or has little loss, is the plasmon at 13.17 eV.", "Up to 8 eV, the mean ε₂ of the transitions between bands has a local peak of 9.1 at 4.8 eV. For light polarised across c, the ε₂ of the transitions between bands is already over 1 at 0.3 eV, the lowest energy that is looked at, so no onset is given. A clear window, in which it stays under 1 just above the plasmon, is looked for only where the plasmon lies under 5 eV.", "Between 0.5 and 5 eV, a small sphere of it in water absorbs with its most prominent peak at 3.12 eV, where its cross-section for each volume is 45 μm² per μm³ and ε is −2.9 + 6.4i for the polarisation that absorbs most. By 5 eV that cross-section has risen further, to 58. The sphere's plasmon needs ε₁ near −3.5 and a small ε₂.", "From 2.22 eV to 2.70 eV, ε₁ is negative for one polarisation and positive for another, and that is the widest of several such stretches. But to count as hyperbolic it has to be larger in size than ε₂ in both, and no such range is 0.05 eV wide. Within that stretch it comes nearest at 2.44 eV, where ε is −6.7 + 12i across c and 1.5 + 9.9i along c."]}, "run_times": {"this_property": ["r²SCAN single point with independent-particle optics (10 atoms, 294 k-points, 147-point k-mesh for the optics, 143 bands, k·p interpolation between the k-points): 83 s on 4 vCPUs (AMD EPYC)."]}}